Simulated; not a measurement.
{"formula": "TlCuPSe3", "space_group": "P2_1/c", "property": "band gap under pressure", "method": {"name": "r²SCAN, from cells of slightly less and more volume with the shape and atoms relaxed, at 0 K", "program": "dft", "known_error": "In our tests of r²SCAN on nine mostly stiff crystals without moments, the gap's dE/d ln V was on average 1.0 eV from the measured one and its dE/dP 7 meV per GPa, though a soft crystal's error per GPa can be many times that."}, "notes": ["The slopes leave out spin–orbit coupling, which can change them.", "The remaining notes are on the crystal's structure and ground state.", "r²SCAN puts Cu's and Ag's filled d levels too high, so such a compound's gap is typically 0.6 to 1.1 eV too narrow, and can close.", "With spin–orbit coupling a gap in r²SCAN is usually too narrow, so it needn't be nearer the real one than the gap without."], "caution": "The crystal's structure or ground state is in some doubt; see the notes after the results.", "values": {"gap_slope_with_pressure_meV_per_GPa": null, "gap_slope_with_log_volume_eV": null, "least_direct_gap_slope_with_log_volume_eV": null, "hydrostatic_bulk_modulus_GPa": null}, "structure": {"cell": {"a": 7.634, "b": 9.256, "c": 11.476, "beta": 130.62}, "sites": [["Tl", "4e", 0.2149, 0.032, 0.2537], ["Cu", "4e", 0.4162, 0.164, 0.734], ["P", "4e", 0.426, 0.6019, 0.4297], ["Se", "4e", 0.1763, 0.5259, 0.1931], ["Se", "4e", 0.27, 0.2226, 1.0064], ["Se", "4e", 0.2707, 0.7236, 0.5093]], "relaxed_in": "r²SCAN", "starting_structure": "a measured one from the Crystallography Open Database"}, "ground_state": {"method": "r²SCAN", "program": "dft", "energy_above_hull_meV_per_atom": 0, "band_gap_eV": 1.92, "band_gap_with_spin_orbit_eV": 1.64, "magnetic_order": "none"}, "notes_on_the_results": {"notes": ["Under pressure the cell's shape doesn't follow smoothly, so the numbers that follow may be far off, and don't count as results. With 2% less and more volume (steps of 0.02 in ln V), and the shape and atoms relaxed, the pressure changes by +0.48 and −0.40 GPa, which is a bulk modulus of 22.0 GPa. Each 1% of volume changes a by 0.56%, b by 0.00% and c by 0.32%, and the angles too. The r²SCAN gap changes by −4 meV when squeezed and by +1 meV when stretched, so dE/d ln V is 0.14 eV and dE/dP is −6.2 meV per GPa. The least direct gap changes by −71 meV when squeezed and by +6 meV when stretched. Those make no single slope. The squeezed side alone gives a dE/d ln V of 3.57 eV and the stretched side 0.30, and neither counts as a result.", "The remaining notes are on the crystal's structure and ground state.", "The ground state's band edges weren't searched for again with spin–orbit coupling, so its gap with that may be too wide."]}, "run_times": {"this_property": ["r²SCAN relaxation in a fixed cell, 9 runs (24 atoms, 72 k-points): from 40 s (3 steps) to 2.7 min (6 steps) on 16 vCPUs, summing to 13 min.", "r²SCAN single point with band energies, 3 runs (24 atoms, 3×3×3 k-mesh): from 24 s (bands at 47 k-points) to 52 s (bands at 46 k-points) on 16 vCPUs, summing to 1.8 min.", "Together these used 4.0 vCPU-hours."]}}